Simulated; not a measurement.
{"series": "Core levels after adsorption of AlMe2(OiPr) on the bare (100) faces of group IV", "what_changes": "the crystal", "about": "These values are gathered from the members' own records, and the series may have further members that aren't given here. A pair of members is compared in the methods that have both. The methods disagree on it if two put it in opposite orders, each by more than any stated margin, and it's otherwise too close to tell if one is within that margin. Signs are counted likewise. A percentage is null where the mean size is within the margin. Agreement between methods doesn't show that they're right.", "quantities": [{"quantity": "Al 2p3/2 binding energy from the clean face's vacuum level, in eV", "methods_and_checks": ["Plane-wave PAW DFT in VASP 6.6.1, as the difference of total energies with and without a core hole, corrected on a surface for the hole's periodic images. Each functional takes the same structure, which r²SCAN+rVV10 in our DFT code relaxed, mostly from a learned potential's proposal. Each element's binding energies are tied to one measured line, so the functionals' agreement on their size shows little, and it's their changes between members that test them. The runs have a frozen core, and on our test molecules r²SCAN's 2p shifts of Al, Si, P and S were on average 6 to 7% larger than all-electron PySCF's, by up to 0.6 eV, and some metals' were off by as large a share or more. A small shift whose initial- and final-state parts nearly cancel can be off by a larger one. A member with unlike atoms of an element gives the sort that its note names. Unless the quantity names an element, that atom can be of another element from one member to the next, as the one that binds comes first. Outside metals each face has its own zero, its vacuum level, so a change of binding energy between faces includes that of their potentials, and spectra wouldn't show it as it stands. Members can differ in their site and coverage, and their own records have the known errors."], "members": [{"member": "bare Si(100), with buckled dimers (p(2×2))", "note": "2p3/2 of Al in AlMe2(OiPr), bonded to O and 2 C, and to Si of the surface; its sort is unchecked against measurements", "r²SCAN": 77.82, "HSE06": 77.74, "PBEsol": 77.73}, {"member": "bare Ge(100), with buckled dimers (p(2×2))", "note": "2p3/2 of Al in AlMe2(OiPr), bonded to O and 2 C, and to Ge of the surface; its sort is unchecked against measurements", "r²SCAN": 77.61, "HSE06": 77.5, "PBEsol": 77.5}], "agreement": {"margin": 0.1, "all methods": {"on_each_member's_sign": {"agree": 2, "disagree": 0}, "on_each_pair's_order": {"agree": 1, "disagree": 0}}, "HSE06 against r²SCAN": {"on_each_member's_sign": {"agree": 2, "disagree": 0}, "on_each_pair's_order": {"agree": 1, "disagree": 0}, "mean_difference": -0.095, "mean_absolute_difference_as_percent_of_the_mean_size": 0.1, "mean_absolute_difference_in_changes_between_members_as_percent_of_their_mean_size": 14.3}, "PBEsol against r²SCAN": {"on_each_member's_sign": {"agree": 2, "disagree": 0}, "on_each_pair's_order": {"agree": 1, "disagree": 0}, "mean_difference": -0.1, "mean_absolute_difference_as_percent_of_the_mean_size": 0.1, "mean_absolute_difference_in_changes_between_members_as_percent_of_their_mean_size": 9.5}}}, {"quantity": "shift from free AlMe2(OiPr)'s Al bonded to O and 2 C, in eV", "methods_and_checks": ["Plane-wave PAW DFT in VASP 6.6.1, as the difference of total energies with and without a core hole, corrected on a surface for the hole's periodic images. Each functional takes the same structure, which r²SCAN+rVV10 in our DFT code relaxed, mostly from a learned potential's proposal. Each element's binding energies are tied to one measured line, so the functionals' agreement on their size shows little, and it's their changes between members that test them. The runs have a frozen core, and on our test molecules r²SCAN's 2p shifts of Al, Si, P and S were on average 6 to 7% larger than all-electron PySCF's, by up to 0.6 eV, and some metals' were off by as large a share or more. A small shift whose initial- and final-state parts nearly cancel can be off by a larger one. A member with unlike atoms of an element gives the sort that its note names. Unless the quantity names an element, that atom can be of another element from one member to the next, as the one that binds comes first. Outside metals each face has its own zero, its vacuum level, so a change of binding energy between faces includes that of their potentials, and spectra wouldn't show it as it stands. Members can differ in their site and coverage, and their own records have the known errors."], "members": [{"member": "bare Si(100), with buckled dimers (p(2×2))", "note": "2p3/2 of Al in AlMe2(OiPr), bonded to O and 2 C, and to Si of the surface; counted from free AlMe2(OiPr)'s Al bonded to O and 2 C; its sort is unchecked against measurements", "r²SCAN": -1.62, "HSE06": -1.69, "PBEsol": -1.64}, {"member": "bare Ge(100), with buckled dimers (p(2×2))", "note": "2p3/2 of Al in AlMe2(OiPr), bonded to O and 2 C, and to Ge of the surface; counted from free AlMe2(OiPr)'s Al bonded to O and 2 C; its sort is unchecked against measurements", "r²SCAN": -1.83, "HSE06": -1.93, "PBEsol": -1.87}], "agreement": {"margin": 0.1, "all methods": {"on_each_member's_sign": {"agree": 2, "disagree": 0}, "on_each_pair's_order": {"agree": 1, "disagree": 0}}, "HSE06 against r²SCAN": {"on_each_member's_sign": {"agree": 2, "disagree": 0}, "on_each_pair's_order": {"agree": 1, "disagree": 0}, "mean_difference": -0.085, "mean_absolute_difference_as_percent_of_the_mean_size": 4.9, "mean_absolute_difference_in_changes_between_members_as_percent_of_their_mean_size": 14.3}, "PBEsol against r²SCAN": {"on_each_member's_sign": {"agree": 2, "disagree": 0}, "on_each_pair's_order": {"agree": 1, "disagree": 0}, "mean_difference": -0.03, "mean_absolute_difference_as_percent_of_the_mean_size": 1.7, "mean_absolute_difference_in_changes_between_members_as_percent_of_their_mean_size": 9.5}}}, {"quantity": "O 1s binding energy from the clean face's vacuum level, in eV", "methods_and_checks": ["Plane-wave PAW DFT in VASP 6.6.1, as the difference of total energies with and without a core hole, corrected on a surface for the hole's periodic images. Each functional takes the same structure, which r²SCAN+rVV10 in our DFT code relaxed, mostly from a learned potential's proposal. Each element's binding energies are tied to one measured line, so the functionals' agreement on their size shows little, and it's their changes between members that test them. The runs have a frozen core, and on our test molecules r²SCAN's 2p shifts of Al, Si, P and S were on average 6 to 7% larger than all-electron PySCF's, by up to 0.6 eV, and some metals' were off by as large a share or more. A small shift whose initial- and final-state parts nearly cancel can be off by a larger one. A member with unlike atoms of an element gives the sort that its note names. Unless the quantity names an element, that atom can be of another element from one member to the next, as the one that binds comes first. Outside metals each face has its own zero, its vacuum level, so a change of binding energy between faces includes that of their potentials, and spectra wouldn't show it as it stands. Members can differ in their site and coverage, and their own records have the known errors."], "members": [{"member": "bare Si(100), with buckled dimers (p(2×2))", "note": "1s of O in AlMe2(OiPr), bonded to C and Al, and to Si of the surface; its sort is unchecked against measurements", "r²SCAN": 537.6, "HSE06": 537.53, "PBEsol": 537.61}, {"member": "bare Ge(100), with buckled dimers (p(2×2))", "note": "1s of O in AlMe2(OiPr), bonded to C and Al, and to Ge of the surface; its sort is unchecked against measurements", "r²SCAN": 536.69, "HSE06": 536.62, "PBEsol": 536.74}], "agreement": {"margin": 0.1, "all methods": {"on_each_member's_sign": {"agree": 2, "disagree": 0}, "on_each_pair's_order": {"agree": 1, "disagree": 0}}, "HSE06 against r²SCAN": {"on_each_member's_sign": {"agree": 2, "disagree": 0}, "on_each_pair's_order": {"agree": 1, "disagree": 0}, "mean_absolute_difference_as_percent_of_the_mean_size": 0.0, "mean_absolute_difference_in_changes_between_members_as_percent_of_their_mean_size": 0.0}, "PBEsol against r²SCAN": {"on_each_member's_sign": {"agree": 2, "disagree": 0}, "on_each_pair's_order": {"agree": 1, "disagree": 0}, "mean_difference": 0.03, "mean_absolute_difference_as_percent_of_the_mean_size": 0.0, "mean_absolute_difference_in_changes_between_members_as_percent_of_their_mean_size": 4.4}}}, {"quantity": "shift from free AlMe2(OiPr)'s O bonded to C and Al, in eV", "methods_and_checks": ["Plane-wave PAW DFT in VASP 6.6.1, as the difference of total energies with and without a core hole, corrected on a surface for the hole's periodic images. Each functional takes the same structure, which r²SCAN+rVV10 in our DFT code relaxed, mostly from a learned potential's proposal. Each element's binding energies are tied to one measured line, so the functionals' agreement on their size shows little, and it's their changes between members that test them. The runs have a frozen core, and on our test molecules r²SCAN's 2p shifts of Al, Si, P and S were on average 6 to 7% larger than all-electron PySCF's, by up to 0.6 eV, and some metals' were off by as large a share or more. A small shift whose initial- and final-state parts nearly cancel can be off by a larger one. A member with unlike atoms of an element gives the sort that its note names. Unless the quantity names an element, that atom can be of another element from one member to the next, as the one that binds comes first. Outside metals each face has its own zero, its vacuum level, so a change of binding energy between faces includes that of their potentials, and spectra wouldn't show it as it stands. Members can differ in their site and coverage, and their own records have the known errors."], "members": [{"member": "bare Si(100), with buckled dimers (p(2×2))", "note": "1s of O in AlMe2(OiPr), bonded to C and Al, and to Si of the surface; counted from free AlMe2(OiPr)'s O bonded to C and Al; its sort is unchecked against measurements", "r²SCAN": 0.8, "HSE06": 0.78, "PBEsol": 0.69}, {"member": "bare Ge(100), with buckled dimers (p(2×2))", "note": "1s of O in AlMe2(OiPr), bonded to C and Al, and to Ge of the surface; counted from free AlMe2(OiPr)'s O bonded to C and Al; its sort is unchecked against measurements", "r²SCAN": -0.1, "HSE06": -0.13, "PBEsol": -0.18}], "agreement": {"margin": 0.1, "all methods": {"on_each_member's_sign": {"agree": 1, "disagree": 0, "too_close_to_tell": 1}, "on_each_pair's_order": {"agree": 1, "disagree": 0}}, "HSE06 against r²SCAN": {"on_each_member's_sign": {"agree": 1, "disagree": 0, "too_close_to_tell": 1}, "on_each_pair's_order": {"agree": 1, "disagree": 0}, "mean_difference": -0.025, "mean_absolute_difference_as_percent_of_the_mean_size": 5.6, "mean_absolute_difference_in_changes_between_members_as_percent_of_their_mean_size": 1.1}, "PBEsol against r²SCAN": {"on_each_member's_sign": {"agree": 1, "disagree": 0, "too_close_to_tell": 1}, "on_each_pair's_order": {"agree": 1, "disagree": 0}, "mean_difference": -0.095, "mean_absolute_difference_as_percent_of_the_mean_size": 21.1, "mean_absolute_difference_in_changes_between_members_as_percent_of_their_mean_size": 3.3}}}, {"quantity": "C 1s binding energy from the clean face's vacuum level, in eV", "methods_and_checks": ["Plane-wave PAW DFT in VASP 6.6.1, as the difference of total energies with and without a core hole, corrected on a surface for the hole's periodic images. Each functional takes the same structure, which r²SCAN+rVV10 in our DFT code relaxed, mostly from a learned potential's proposal. Each element's binding energies are tied to one measured line, so the functionals' agreement on their size shows little, and it's their changes between members that test them. The runs have a frozen core, and on our test molecules r²SCAN's 2p shifts of Al, Si, P and S were on average 6 to 7% larger than all-electron PySCF's, by up to 0.6 eV, and some metals' were off by as large a share or more. A small shift whose initial- and final-state parts nearly cancel can be off by a larger one. A member with unlike atoms of an element gives the sort that its note names. Unless the quantity names an element, that atom can be of another element from one member to the next, as the one that binds comes first. Outside metals each face has its own zero, its vacuum level, so a change of binding energy between faces includes that of their potentials, and spectra wouldn't show it as it stands. Members can differ in their site and coverage, and their own records have the known errors."], "members": [{"member": "bare Si(100), with buckled dimers (p(2×2))", "note": "1s of C in AlMe2(OiPr), bonded to H, O and 2 C; its own record has a doubt; its sort is unchecked against measurements. Its energy was slow to settle, probably as electrons drifted into a level that the hole pulls down, so every functional's value may include some or all of that transfer.", "HSE06": 291.88, "PBEsol": 291.75}, {"member": "bare Ge(100), with buckled dimers (p(2×2))", "note": "1s of C in AlMe2(OiPr), bonded to H, O and 2 C; its sort is unchecked against measurements", "r²SCAN": 291.26, "HSE06": 291.29, "PBEsol": 291.2}]}, {"quantity": "shift from free AlMe2(OiPr)'s C bonded to H, O and 2 C, in eV", "methods_and_checks": ["Plane-wave PAW DFT in VASP 6.6.1, as the difference of total energies with and without a core hole, corrected on a surface for the hole's periodic images. Each functional takes the same structure, which r²SCAN+rVV10 in our DFT code relaxed, mostly from a learned potential's proposal. Each element's binding energies are tied to one measured line, so the functionals' agreement on their size shows little, and it's their changes between members that test them. The runs have a frozen core, and on our test molecules r²SCAN's 2p shifts of Al, Si, P and S were on average 6 to 7% larger than all-electron PySCF's, by up to 0.6 eV, and some metals' were off by as large a share or more. A small shift whose initial- and final-state parts nearly cancel can be off by a larger one. A member with unlike atoms of an element gives the sort that its note names. Unless the quantity names an element, that atom can be of another element from one member to the next, as the one that binds comes first. Outside metals each face has its own zero, its vacuum level, so a change of binding energy between faces includes that of their potentials, and spectra wouldn't show it as it stands. Members can differ in their site and coverage, and their own records have the known errors."], "members": [{"member": "bare Si(100), with buckled dimers (p(2×2))", "note": "1s of C in AlMe2(OiPr), bonded to H, O and 2 C; counted from free AlMe2(OiPr)'s C bonded to H, O and 2 C; its own record has a doubt; its sort is unchecked against measurements. Its energy was slow to settle, probably as electrons drifted into a level that the hole pulls down, so every functional's value may include some or all of that transfer.", "HSE06": -0.06, "PBEsol": -0.19}, {"member": "bare Ge(100), with buckled dimers (p(2×2))", "note": "1s of C in AlMe2(OiPr), bonded to H, O and 2 C; counted from free AlMe2(OiPr)'s C bonded to H, O and 2 C; its sort is unchecked against measurements", "r²SCAN": -0.64, "HSE06": -0.65, "PBEsol": -0.74}]}, {"quantity": "shift from free AlMe2(OiPr)'s C bonded to 3 H and Al, in eV", "methods_and_checks": ["Plane-wave PAW DFT in VASP 6.6.1, as the difference of total energies with and without a core hole, corrected on a surface for the hole's periodic images. Each functional takes the same structure, which r²SCAN+rVV10 in our DFT code relaxed, mostly from a learned potential's proposal. Each element's binding energies are tied to one measured line, so the functionals' agreement on their size shows little, and it's their changes between members that test them. The runs have a frozen core, and on our test molecules r²SCAN's 2p shifts of Al, Si, P and S were on average 6 to 7% larger than all-electron PySCF's, by up to 0.6 eV, and some metals' were off by as large a share or more. A small shift whose initial- and final-state parts nearly cancel can be off by a larger one. A member with unlike atoms of an element gives the sort that its note names. Unless the quantity names an element, that atom can be of another element from one member to the next, as the one that binds comes first. Outside metals each face has its own zero, its vacuum level, so a change of binding energy between faces includes that of their potentials, and spectra wouldn't show it as it stands. Members can differ in their site and coverage, and their own records have the known errors."], "members": [{"member": "bare Si(100), with buckled dimers (p(2×2))", "note": "1s of C in AlMe2(OiPr), bonded to 3 H and Al; counted from free AlMe2(OiPr)'s C bonded to 3 H and Al; its sort is unchecked against measurements", "r²SCAN": -1.31, "HSE06": -1.36, "PBEsol": -1.36}, {"member": "bare Ge(100), with buckled dimers (p(2×2))", "note": "1s of C in AlMe2(OiPr), bonded to 3 H and Al; counted from free AlMe2(OiPr)'s C bonded to 3 H and Al; its sort is unchecked against measurements", "r²SCAN": -1.6, "HSE06": -1.65, "PBEsol": -1.64}], "agreement": {"margin": 0.1, "all methods": {"on_each_member's_sign": {"agree": 2, "disagree": 0}, "on_each_pair's_order": {"agree": 1, "disagree": 0}}, "HSE06 against r²SCAN": {"on_each_member's_sign": {"agree": 2, "disagree": 0}, "on_each_pair's_order": {"agree": 1, "disagree": 0}, "mean_difference": -0.05, "mean_absolute_difference_as_percent_of_the_mean_size": 3.4, "mean_absolute_difference_in_changes_between_members_as_percent_of_their_mean_size": 0.0}, "PBEsol against r²SCAN": {"on_each_member's_sign": {"agree": 2, "disagree": 0}, "on_each_pair's_order": {"agree": 1, "disagree": 0}, "mean_difference": -0.045, "mean_absolute_difference_as_percent_of_the_mean_size": 3.1, "mean_absolute_difference_in_changes_between_members_as_percent_of_their_mean_size": 3.4}}}, {"quantity": "shift from free AlMe2(OiPr)'s C bonded to 3 H and C, in eV", "methods_and_checks": ["Plane-wave PAW DFT in VASP 6.6.1, as the difference of total energies with and without a core hole, corrected on a surface for the hole's periodic images. Each functional takes the same structure, which r²SCAN+rVV10 in our DFT code relaxed, mostly from a learned potential's proposal. Each element's binding energies are tied to one measured line, so the functionals' agreement on their size shows little, and it's their changes between members that test them. The runs have a frozen core, and on our test molecules r²SCAN's 2p shifts of Al, Si, P and S were on average 6 to 7% larger than all-electron PySCF's, by up to 0.6 eV, and some metals' were off by as large a share or more. A small shift whose initial- and final-state parts nearly cancel can be off by a larger one. A member with unlike atoms of an element gives the sort that its note names. Unless the quantity names an element, that atom can be of another element from one member to the next, as the one that binds comes first. Outside metals each face has its own zero, its vacuum level, so a change of binding energy between faces includes that of their potentials, and spectra wouldn't show it as it stands. Members can differ in their site and coverage, and their own records have the known errors."], "members": [{"member": "bare Si(100), with buckled dimers (p(2×2))", "note": "1s of C in AlMe2(OiPr), bonded to 3 H and C; counted from free AlMe2(OiPr)'s C bonded to 3 H and C; its sort is unchecked against measurements", "r²SCAN": -0.52, "HSE06": -0.54, "PBEsol": -0.62}, {"member": "bare Ge(100), with buckled dimers (p(2×2))", "note": "1s of C in AlMe2(OiPr), bonded to 3 H and C; counted from free AlMe2(OiPr)'s C bonded to 3 H and C; its sort is unchecked against measurements", "r²SCAN": -0.84, "HSE06": -0.87, "PBEsol": -0.92}], "agreement": {"margin": 0.1, "all methods": {"on_each_member's_sign": {"agree": 2, "disagree": 0}, "on_each_pair's_order": {"agree": 1, "disagree": 0}}, "HSE06 against r²SCAN": {"on_each_member's_sign": {"agree": 2, "disagree": 0}, "on_each_pair's_order": {"agree": 1, "disagree": 0}, "mean_difference": -0.025, "mean_absolute_difference_as_percent_of_the_mean_size": 3.7, "mean_absolute_difference_in_changes_between_members_as_percent_of_their_mean_size": 3.1}, "PBEsol against r²SCAN": {"on_each_member's_sign": {"agree": 2, "disagree": 0}, "on_each_pair's_order": {"agree": 1, "disagree": 0}, "mean_difference": -0.09, "mean_absolute_difference_as_percent_of_the_mean_size": 13.2, "mean_absolute_difference_in_changes_between_members_as_percent_of_their_mean_size": 6.2}}}, {"quantity": "shift from the substrate's own line, of a surface atom that the species has changed, in eV", "methods_and_checks": ["Plane-wave PAW DFT in VASP 6.6.1, as the difference of total energies with and without a core hole, corrected on a surface for the hole's periodic images. Each functional takes the same structure, which r²SCAN+rVV10 in our DFT code relaxed, mostly from a learned potential's proposal. Each element's binding energies are tied to one measured line, so the functionals' agreement on their size shows little, and it's their changes between members that test them. The runs have a frozen core, and on our test molecules r²SCAN's 2p shifts of Al, Si, P and S were on average 6 to 7% larger than all-electron PySCF's, by up to 0.6 eV, and some metals' were off by as large a share or more. A small shift whose initial- and final-state parts nearly cancel can be off by a larger one. A member with unlike atoms of an element gives the sort that its note names. Unless the quantity names an element, that atom can be of another element from one member to the next, as the one that binds comes first. Outside metals each face has its own zero, its vacuum level, so a change of binding energy between faces includes that of their potentials, and spectra wouldn't show it as it stands. Members can differ in their site and coverage, and their own records have the known errors."], "members": [{"member": "bare Si(100), with buckled dimers (p(2×2))", "note": "2p3/2 of surface Si bonded to 3 Si, and to O of the species; its sort is unchecked against measurements", "r²SCAN": 0.87, "HSE06": 0.88, "PBEsol": 0.8}, {"member": "bare Ge(100), with buckled dimers (p(2×2))", "note": "3d5/2 of surface Ge bonded to 3 Ge, and to O of the species; its sort is unchecked against measurements", "r²SCAN": 0.37, "HSE06": 0.4, "PBEsol": 0.33}], "agreement": {"margin": 0.1, "all methods": {"on_each_member's_sign": {"agree": 2, "disagree": 0}, "on_each_pair's_order": {"agree": 1, "disagree": 0}}, "HSE06 against r²SCAN": {"on_each_member's_sign": {"agree": 2, "disagree": 0}, "on_each_pair's_order": {"agree": 1, "disagree": 0}, "mean_difference": 0.02, "mean_absolute_difference_as_percent_of_the_mean_size": 3.2, "mean_absolute_difference_in_changes_between_members_as_percent_of_their_mean_size": 4.0}, "PBEsol against r²SCAN": {"on_each_member's_sign": {"agree": 2, "disagree": 0}, "on_each_pair's_order": {"agree": 1, "disagree": 0}, "mean_difference": -0.055, "mean_absolute_difference_as_percent_of_the_mean_size": 8.9, "mean_absolute_difference_in_changes_between_members_as_percent_of_their_mean_size": 6.0}}}]}